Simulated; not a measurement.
{"property": "nucleation of a metal on a surface: a small cluster, flat against heaped", "metal": "Mn", "atoms": 6, "substrate": "Si(111), with one CH₃ on each top Si atom", "series": ["Mn clusters on Si(111), with one CH₃ on each top Si atom, by the number of atoms", "Clusters of 6 atoms on Si(111), with one CH₃ on each top Si atom, by the metal", "Clusters of 6 Mn atoms, by the substrate"], "slab": "The slab was cut from the bulk crystal, with 3 bilayers and an H-capped back. The lowest bilayer and its H are held. Its cell has 99 atoms. A cluster on top may be only metastable, and bindings can't be compared between metals here.", "method": "Plane-wave PAW DFT, with a dipole correction, a 2×2 k-mesh and 0.03 eV of Gaussian smearing, from which the energies are extrapolated to none. r²SCAN+rVV10 (cutoff 510 eV) chose the structures. PBEsol (510 eV) and rev-vdW-DF2 (510 eV) relaxed those again wherever they give a value, with no wider search. All are on r²SCAN+rVV10's lattice. HSE06+D3(BJ) (510 eV) gives single points on r²SCAN+rVV10's structures. In the DFT code each final energy had a search for lower electronic states with collinear spins, which doesn't try every magnetic order. There is no spin–orbit, zero-point or thermal term, and no vibrations were calculated. The free atom is in each method's lowest state, which needn't be the real atom's.", "search": "The learned potentials PET-MAD-S v1.6.0 and PET-OMat-S v1.0.0 (with D3) and a third one relaxed 610 random, grown and altered starts, some of them as deep as the lone adatom, and any that split or came within 4.3 Å of its periodic image was dropped. r²SCAN+rVV10 at 450 eV on a 1×1 k-mesh shifted off Γ began to relax 37 of their low structures, and went on with 18, of which 8 had the full settings. A potential also chose some of the relaxations' steps, but every structure here ends on DFT's own forces (at most 0.06 eV/Å, or 0.08 in the other relaxed methods). The lone adatom was relaxed from a structure that another search had found.", "definitions": "A cluster is heaped if an atom sits on top of others, or stands over 1.2 Å above one and clearly further from the slab, so an upright one counts. Any other is called flat, and can be tilted, puckered or even three-dimensional. Either may be a saddle. One under which a bond of the slab has parted counts apart, as reacted. Reactions, alloying and defects weren't searched for. But for their difference, the energies are of the lower of flat and heaped, and a positive binding is a gain.", "known_errors": "This method missed our own marks against measurements. In r²SCAN+rVV10, dimers' binding on metals had a median error of 47% (0.09 eV; always guessing the measured median gives 34%), too strong in 6 of 14, with the right sign in 10 of 11 changes over 0.1 eV. Lone atoms' binding, nearly all on metals, had a median error of 26% (0.53 eV; always guessing the measured median gives 15%), too strong in 21 of 26, with the right sign in 48 of 62 changes over 0.1 eV. Whether the flat cluster of six is the lower gave the observed wetting in 50 of 59 pairs, and wrongly said 'wets' in 9 and 'does not wet' in 0, while guessing that metals alone are wetted gets 50. No nitride, silica or passivated face was among these. A search of twice the effort from another seed, on 25 random pairs of this sort, ended over 0.1 eV lower for 8 of 129 structures and as much higher for 1 (by at most 1.2 eV, or 11% of that one's binding against free atoms). It found 6 forms that the first hadn't, and missed 3. With a denser mesh (and a metal one layer thicker) or a wider sheet, the binding per atom of 12 clusters of four against free atoms moved by at most 0.09 eV (2%). Heaped less flat moved by at most 0.11 eV (10% of its mean size), but for one case whose new search missed the lowest heap, by 2.0 eV.", "doubts": ["Some of these results are doubtful; see the notes after them."], "note": "Its flat form's atoms differ in height by 1.8 Å, so that form isn't a level layer.", "energies_eV": {"heaped less flat, for the whole cluster (positive if flat is lower)": {"r²SCAN+rVV10": 0.58, "PBEsol": 0.28, "rev-vdW-DF2": 0.49, "HSE06+D3(BJ)": 0.35}, "binding per atom, against lone adatoms": {"r²SCAN+rVV10": 0.44, "PBEsol": 0.68, "rev-vdW-DF2": 0.69, "HSE06+D3(BJ)": 0.32}, "binding of the last atom, against a lone adatom": {"r²SCAN+rVV10": 0.8, "PBEsol": 0.92, "rev-vdW-DF2": 0.85}, "binding per atom, against free atoms": {"r²SCAN+rVV10": 2.13, "PBEsol": 3.68, "rev-vdW-DF2": 2.68, "HSE06+D3(BJ)": 1.03}, "binding against two clusters, of 4 and 2 atoms": {"r²SCAN+rVV10": 0.82, "PBEsol": 1.65, "rev-vdW-DF2": 1.58, "HSE06+D3(BJ)": 0.36}, "binding against two clusters, of 3 and 3 atoms": {"r²SCAN+rVV10": 0.98, "PBEsol": 2.04, "rev-vdW-DF2": 2.18}}, "agreement_on_the_sign": {"heaped less flat, for the whole cluster (positive if flat is lower)": "all 4 methods agree", "binding per atom, against lone adatoms": "all 4 methods agree"}, "reacted_over_the_lowest_intact_in_r²SCAN+rVV10_eV": 0.05, "structures_in_r²SCAN+rVV10": {"surface_cell_ang": [[11.53, 0.0], [-5.77, 9.99]], "flat": {"shape": "three-dimensional", "raised_atoms": 0, "distances_between_neighbours_ang": [2.53, 2.56, 2.58, 2.61, 3.27], "each_atom's_nearest_in_the_slab_ang": ["Si 2.31, Si 2.39, Si 2.40, Si 2.42, Si 2.44, Si 2.47", "Si 2.36, Si 2.40, Si 2.47, Si 2.50, Si 2.51, Si 2.67", "Si 2.32, Si 2.35, Si 2.36, Si 2.38, Si 2.48, Si 2.54", "Si 2.35, Si 2.40, Si 2.42, Si 2.47, Si 2.51, Si 2.63", "Si 2.29, Si 2.37, Si 2.42, Si 2.42, Si 2.42, Si 2.44", "Si 2.32, Si 2.38, Si 2.40, Si 2.42, Si 2.53, Si 2.63"], "heights_over_the_clean_slab's_highest_atom_but_H_ang": [-3.1, -4.34, -2.91, -4.51, -4.72, -3.3], "largest_move_of_a_slab_atom_but_H_ang": 0.86, "atoms'_Hirshfeld_moments_muB": [2.2, 2.8, -2.2, -2.7, -2.2, -2.8], "moment_of_the_cell_muB": -5.0, "work_function_eV": 3.04, "binding_within_the_cluster_lifted_off_and_frozen_eV": 4.45, "binding_of_that_frozen_cluster_to_the_slab_eV": 8.3, "distance_to_its_periodic_image_ang": 5.7, "atoms_from_its_middle_ang": ["Mn 2.64 0.37 0.72", "Mn 1.12 1.96 -0.53", "Mn -1.31 0.31 0.90", "Mn -2.60 1.83 -0.69", "Mn -0.61 -1.39 -0.91", "Mn 0.77 -3.09 0.51"], "nearest_slab_atoms_ang": ["Si 1.38 -0.31 -1.26", "Si 0.69 -0.84 1.05", "Si -0.76 3.12 -1.37", "Si -3.04 1.41 2.08", "Si -0.98 2.65 0.98", "Si 1.11 -2.55 -2.04", "Si -3.28 -0.89 1.49", "Si -1.21 -4.10 1.35", "Si 0.82 1.37 1.89", "Si -0.95 -3.79 -1.01", "Si 2.92 2.73 1.02", "Si -2.90 -0.55 -0.79", "Si -4.72 2.88 -1.22", "Si 2.92 -4.00 1.15", "Si -0.75 0.76 -2.01", "Si 4.79 -0.67 1.15", "Si 3.19 3.07 -1.29", "Si 2.75 -1.79 1.91", "Si 0.89 -5.15 1.98", "Si -1.22 -1.87 2.19", "Si -2.79 4.08 -2.04", "Si -2.71 -2.58 -1.98", "Si -4.58 0.65 -2.00", "Si 1.23 4.15 -2.05", "Si 4.75 1.56 1.89", "Si 3.23 0.84 -2.04", "Si 2.98 -3.73 -1.20", "Si -4.81 2.65 1.14", "Si 5.02 -0.44 -1.19"]}, "heaped": {"shape": "three-dimensional", "raised_atoms": 1, "distances_between_neighbours_ang": [2.53, 2.56, 2.71, 2.73, 2.74, 3.28], "each_atom's_nearest_in_the_slab_ang": ["Si 2.33, Si 2.35, Si 2.45, Si 2.51, Si 2.53, Si 2.59", "H 2.20, Si 2.36, Si 2.38, Si 2.38, Si 2.42, Si 2.47, Si 2.57, C 2.64", "Si 2.41, Si 2.44, Si 2.45, Si 2.49, Si 2.59, Si 2.59", "Si 2.29, Si 2.31, Si 2.32, Si 2.35, Si 2.36, Si 2.41", "Si 2.31, Si 2.43, Si 2.46, Si 2.46, Si 2.48, Si 2.53", "Si 2.39, Si 2.43, Si 2.46, Si 2.49, Si 2.51, Si 2.56"], "heights_over_the_clean_slab's_highest_atom_but_H_ang": [-3.31, -1.62, -4.35, -3.85, -3.27, -3.44], "largest_move_of_a_slab_atom_but_H_ang": 0.52, "atoms'_Hirshfeld_moments_muB": [2.3, 2.7, 2.7, -2.2, -2.4, -2.7], "moment_of_the_cell_muB": 0.0, "highest_filled_and_lowest_empty_level_on_the_mesh_from_the_vacuum_eV": [-2.98, -2.79], "binding_within_the_cluster_lifted_off_and_frozen_eV": 4.82, "binding_of_that_frozen_cluster_to_the_slab_eV": 7.35, "distance_to_its_periodic_image_ang": 6.4, "atoms_from_its_middle_ang": ["Mn -1.25 1.96 0.00", "Mn 0.66 -1.31 1.69", "Mn -0.86 -0.31 -1.04", "Mn 1.80 -0.78 -0.54", "Mn -3.14 -1.29 0.03", "Mn 2.79 1.73 -0.13"], "nearest_slab_atoms_ang": ["H -0.44 -1.03 3.57", "Si 0.92 -1.42 -2.56", "Si 1.05 1.02 -1.80", "Si -4.95 -2.61 0.61", "Si 0.69 0.83 0.69", "Si -3.35 1.12 0.59", "Si 2.76 -2.48 0.76", "Si 2.93 -2.49 -1.70", "Si 0.92 -3.67 1.61", "Si -1.07 -2.51 0.58", "Si 4.87 0.84 0.66", "Si -0.97 -2.60 -1.77", "Si 2.83 -0.13 1.53", "Si -1.43 -0.15 1.34", "Si -1.00 4.32 0.64", "Si -4.86 -0.36 1.51", "Si 3.01 2.04 -2.56", "Si -2.95 0.88 -1.70", "Si -0.95 1.97 -2.52", "Si -2.89 -1.39 -2.49", "Si 2.85 4.18 0.61", "Si -2.93 3.25 1.49", "C -1.19 -0.27 3.25", "Si -2.96 -3.61 1.42", "Si -4.85 -2.52 -1.74", "Si 4.86 0.82 -1.71", "Si 0.88 3.07 1.37", "Si -1.00 4.19 -1.72", "Si 4.77 3.06 1.42", "H 1.36 -2.93 3.99", "H 2.02 -0.08 3.94", "Si 2.88 4.22 -1.74", "C 0.88 -3.80 3.53", "C 3.00 -0.13 3.45", "H -0.83 0.69 3.64"]}, "reacted": {"shape": "three-dimensional", "distances_between_neighbours_ang": [2.54, 2.58, 2.61, 2.67, 2.72, 2.82], "each_atom's_nearest_in_the_slab_ang": ["Si 2.32, Si 2.36, Si 2.43, Si 2.45, Si 2.61, Si 2.65", "Si 2.33, Si 2.37, Si 2.37, Si 2.40, Si 2.50, Si 2.54", "Si 2.42, Si 2.48, Si 2.52, Si 2.53, Si 2.65, Si 2.70", "Si 2.40, Si 2.40, Si 2.44, Si 2.50, Si 2.54, Si 2.64", "Si 2.36, Si 2.39, Si 2.40, Si 2.43, Si 2.52, Si 2.60", "Si 2.37, Si 2.40, Si 2.49, Si 2.56, Si 2.57, Si 2.63"], "heights_over_the_clean_slab's_highest_atom_but_H_ang": [-2.78, -4.68, -3.19, -4.11, -3.13, -4.19], "slab_bonds_parted": {"Si–Si": 1}, "largest_move_of_a_slab_atom_but_H_ang": 1.0, "atoms'_Hirshfeld_moments_muB": [2.7, 2.4, 3.2, 2.7, 2.8, 2.8], "moment_of_the_cell_muB": 18.0, "highest_filled_and_lowest_empty_level_on_the_mesh_from_the_vacuum_eV": [-3.18, -3.06], "distance_to_its_periodic_image_ang": 5.8, "atoms_from_its_middle_ang": ["Mn 1.61 -0.70 0.90", "Mn 0.61 0.78 -1.00", "Mn -1.18 -0.62 0.49", "Mn -3.40 0.56 -0.43", "Mn 0.04 2.72 0.55", "Mn 2.32 -2.74 -0.51"], "nearest_slab_atoms_ang": ["Si 0.22 -2.55 0.94", "Si 2.64 1.81 -1.52", "Si -1.90 1.63 1.33", "Si 0.14 0.67 2.15", "Si 0.38 -1.55 -1.28", "Si -1.50 1.87 -1.09", "Si 2.31 -4.95 -1.36", "Si 2.18 1.67 0.79", "Si 0.60 2.87 -2.17", "Si -3.41 -1.67 -1.33", "Si 0.25 5.10 1.02", "Si -5.32 1.76 -1.34", "Si 2.22 -2.74 2.12", "Si 4.36 -1.59 -1.38", "Si -3.85 0.58 2.03", "Si 2.43 -0.47 -2.17", "Si -1.71 3.94 1.88", "Si 4.06 -1.59 0.99", "Si -3.69 -1.61 1.05", "Si -1.53 -0.30 -2.12", "Si 2.13 3.83 1.75", "Si 2.19 -4.88 1.08", "Si -1.88 -2.81 1.91", "Si 0.41 -3.74 -2.15", "Si -5.28 -0.47 -2.14", "Si 4.26 -3.83 -2.15", "Si -3.34 2.84 -2.13", "Si 4.01 0.60 1.77", "Si -5.60 1.77 1.03", "Si 0.40 5.05 -1.33"]}}, "states_in_HSE06+D3(BJ)": {"flat": {"moment_of_the_cell_muB": -5.5, "work_function_eV": 2.89}, "heaped": {"moment_of_the_cell_muB": 0.0, "highest_filled_and_lowest_empty_level_on_the_mesh_from_the_vacuum_eV": [-2.95, -2.63]}, "clean slab": {"band_edges_from_the_vacuum_on_a_3x3_mesh_through_Gamma_eV": [-4.23, -2.56]}, "D3's_part_of_heaped_less_flat_which_can_jump_with_coordination_eV": -0.02}, "lone_adatom": {"binding_against_the_free_atom_eV": {"r²SCAN+rVV10": 1.69, "PBEsol": 3.0, "rev-vdW-DF2": 1.99, "HSE06+D3(BJ)": 0.72}, "in_r²SCAN+rVV10": {"each_atom's_nearest_in_the_slab_ang": ["Si 2.39, Si 2.41, Si 2.41, Si 2.45, Si 2.67, Si 2.67"], "heights_over_the_clean_slab's_highest_atom_but_H_ang": [-3.45], "largest_move_of_a_slab_atom_but_H_ang": 0.12, "atoms'_Hirshfeld_moments_muB": [2.9], "moment_of_the_cell_muB": 3.0, "work_function_eV": 2.95}}, "free_atom's_unpaired_electrons": {"r²SCAN+rVV10": 5.0, "PBEsol": 5.0, "rev-vdW-DF2": 5.0, "HSE06+D3(BJ)": 5.0}, "clean_slab_in_r²SCAN+rVV10": {"band_edges_from_the_vacuum_on_a_3x3_mesh_through_Gamma_eV": [-3.96, -2.72]}, "other_runs": "Those of the lone adatom, the clean slab and the other references are in this pair's record of two atoms, and each smaller cluster's in its own.", "notes_on_the_results": {"doubts": ["The lone adatom lies 3.5 Å below the slab's highest atom but H, and so in the surface or a hollow of it.", "Under the flat cluster of 5, a slab atom over 4.5 Å away moved by 0.6 Å, so its energy may include a change of the surface itself.", "An atom of the flat cluster of 5 lies 4.7 Å below the slab's highest atom but H, and so in the surface or a hollow of it.", "Under the flat cluster, a slab atom over 4.5 Å away moved by 0.8 Å, so its energy may include a change of the surface itself.", "An atom of the flat cluster lies 4.7 Å below the slab's highest atom but H, and so in the surface or a hollow of it.", "An atom of the heaped cluster lies 4.3 Å below the slab's highest atom but H, and so in the surface or a hollow of it.", "The cluster that the energies use lies wholly beneath the slab's top layer, so they say nothing of how the metal binds to this surface or wets it.", "The flat cluster lies down in the surface or beneath it, and the heaped one higher, so heaped less flat compares two places, and isn't a preference of shape.", "With 3, 4 and 5 Mn a reacted structure lies lower in r²SCAN+rVV10, so the intact ones that the energies use are only metastable.", "The program questioned the state or energy of the lone adatom in HSE06+D3(BJ) (excitonic_instability), the flat cluster of 5 in r²SCAN+rVV10 (unconfirmed_state), the flat cluster in HSE06+D3(BJ) (changed_filling) and the heaped cluster in r²SCAN+rVV10 (unconfirmed_state)."]}, "run_times": ["relaxations with a learned potential, and not DFT, 5 runs (105 atoms): 1 to 21 s each on one shared H100.", "search for a cluster's structures on the learned potential PET-MAD-S v1.6.0 (105 atoms): 993 s on 8 vCPUs (AMD EPYC).", "search for a cluster's structures on the learned potential PET-OMat-S v1.0.0 (105 atoms): 1,231 s on 8 vCPUs (AMD EPYC).", "r²SCAN+rVV10 points of a first look at a cluster, in the DFT code, 8 runs (105 atoms): 138 to 933 s each on 8 vCPUs (AMD EPYC, AMD EPYC 9755, Intel Xeon).", "r²SCAN+rVV10 points of a first look at a cluster (first steps chosen on PET-MAD-S v1.6.0, corrected to them), in the DFT code, 6 runs (105 atoms): 256 to 437 s each on 8 vCPUs (AMD EPYC 9755, Intel Xeon).", "r²SCAN+rVV10 points of a first look at a cluster (first steps chosen on PET-OMat-S v1.0.0, corrected to them), in the DFT code, 8 runs (105 atoms): 133 to 546 s each on 8 vCPUs (AMD EPYC, AMD EPYC 9755, Intel Xeon).", "r²SCAN+rVV10 points that relax a cluster, in the DFT code, 4 runs (105 atoms): 127 to 3,507 s each on 8 vCPUs (AMD EPYC, Intel Xeon).", "r²SCAN+rVV10 points that relax a cluster (first steps chosen on PET-OMat-S v1.0.0, corrected to them), in the DFT code, 6 runs (105 atoms): 182 to 1,820 s each on 8 vCPUs (AMD EPYC, Intel Xeon).", "r²SCAN+rVV10 points that relax a cluster, with the search for lower states (first steps chosen on PET-OMat-S v1.0.0, corrected to them), in the DFT code, 4 runs (105 atoms): 1,036 to 4,388 s each on 16 vCPUs (AMD EPYC, Intel Xeon).", "r²SCAN+rVV10 points that relax a cluster, with the search for lower states, in the DFT code (105 atoms): 710 s on 16 vCPUs (AMD EPYC).", "search for a cluster's structures at the lone adatom's depth, on the learned potential PET-MAD-S v1.6.0, 4 runs (105 atoms): 184 to 443 s each on 16 vCPUs (AMD EPYC, Intel Xeon).", "search for a cluster's structures at the lone adatom's depth, on the learned potential PET-OMat-S v1.0.0, 4 runs (105 atoms): 190 to 409 s each on 16 vCPUs (AMD EPYC, Intel Xeon).", "r²SCAN+rVV10 points that relax a cluster (first steps chosen on PET-MAD-S v1.6.0, corrected to them), in the DFT code (105 atoms): 1,591 s on 8 vCPUs (Intel Xeon).", "r²SCAN+rVV10 points of a first look at a cluster (first steps chosen on PET-MAD-S v1.6.0, corrected to them), in the DFT code, 8 runs (105 atoms): 21 to 37 s each on one H100.", "r²SCAN+rVV10 points of a first look at a cluster (first steps chosen on PET-OMat-S v1.0.0, corrected to them), in the DFT code, 7 runs (105 atoms): 22 to 70 s each on one H100.", "r²SCAN+rVV10 points that relax a cluster (first steps chosen on PET-OMat-S v1.0.0, corrected to them), in the DFT code, 4 runs (105 atoms): 38 to 57 s each on one H100.", "r²SCAN+rVV10 points that relax a cluster (first steps chosen on PET-MAD-S v1.6.0, corrected to them), in the DFT code, 3 runs (105 atoms): 31 to 56 s each on one H100.", "r²SCAN+rVV10 points that relax a cluster, with the search for lower states (first steps chosen on PET-OMat-S v1.0.0, corrected to them), in the DFT code (105 atoms): 46 s on one H100.", "r²SCAN+rVV10 points that relax a cluster, with the search for lower states (first steps chosen on PET-MAD-S v1.6.0, corrected to them), in the DFT code, 2 runs (105 atoms): 141 to 169 s each on one H100.", "PBEsol points that relax a cluster, with the search for lower states (first steps chosen on PET-MAD-S v1.6.0, corrected to them), in the DFT code, 2 runs (105 atoms): 73 to 105 s each on one H100.", "rev-vdW-DF2 points that relax a cluster, with the search for lower states (first steps chosen on PET-MAD-S v1.6.0, corrected to them), in the DFT code, 2 runs (105 atoms): 57 to 101 s each on one H100.", "HSE06+D3(BJ) single point of a cluster on its slab, with the search for lower states, in the DFT code, 2 runs (105 atoms): 112 to 161 s each on one H100.", "r²SCAN+rVV10 single points of a cluster lifted off its slab, with the search for lower states, in the DFT code, 2 runs (6 atoms): 27 to 36 s each on one H100.", "rev-vdW-DF2 points that relax a cluster, with the search for lower states, in the DFT code (105 atoms): 40 s on one H100."]}